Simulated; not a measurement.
{"film": "hydrogenated amorphous carbon (a-C:H) with 36% H", "gas": "Ne", "method": "Plane-wave PAW DFT in VASP 6.6.1, at Γ, in fixed periodic cells with one neutral molecule or atom of the gas. The learned potential PET-MAD-S 1.6, with D3, proposed the sites and paths, and chose the optimiser's steps. Any structure here was then relaxed on r²SCAN+rVV10's own forces, with a cutoff of 400 eV and VASP's standard PAW datasets for most non-metals. Those settings also gave the vibrations, and leave multiple bonds such as N₂'s about 1% too long. Energies are single points at those structures, with more accurate datasets and a cutoff of 600 eV, in r²SCAN+rVV10, rev-vdW-DF2, PBE0-D3(BJ) and r²SCAN. The last lacks long-range dispersion, and any of them may prefer another site or path than the first's. Spin is assumed to be absent. Energies have no zero-point or thermal term, unless they say so.", "cells": "The film is modelled by 5 periodic cells, with no surface, which were chosen from 12 for a low energy and a wide gap. Each was built from chosen groups, with no dangling bond, by Wooten, Winer and Weaire's bond switching on our own rough springs, at a chosen 1.75 g/cm³, so its chemistry is assumed, and a deposited film has more defects. The learned potential PET-MAD-S 1.6 then relaxed each, with or without a brief anneal, and kept whichever of 20 or more local disturbances lowered it, and r²SCAN+rVV10 relaxed it to zero stress. This case tried 5 of them, with their atoms relaxed again in VASP.", "check_against_measurements": "This case has no verdict of its own. r²SCAN+rVV10's medians, with zero-point energy, were compared with measurements by marks that were set beforehand. For He, Ne, H₂, O₂, Ar and N₂ in plain, melt-quenched amorphous SiO₂ they're 0.07 eV from silica glass's heats of solution on average, and five bind too strongly. That passes the mark of 0.1 eV, but is 64% of their mean size, so it shows little more than that they're small. SiO₂ of ordinary density that was built by bond switching does the same.", "known_errors": "These are in r²SCAN+rVV10, with percentages of the values' mean size. A case's cells scatter by 0.12 eV (33%) on average, as a standard deviation, so a median of five is itself rough. In cells of 22 films, nearly all of light elements, eight k-points, relaxing at the final settings, or single points in a second code (our DFT code) each moved the value by at most 0.006 eV (under 2%) on average, as did eight copies of the cell with one molecule, in the learned potential. A harder search from another seed found a site more than 0.05 eV lower in 1 of 30 cells, by 0.38 eV (57% of that one).", "film_alone": {"atoms_in_a_cell": {"C": 96, "H": 54}, "density_g_per_cm3": 1.79, "median_gap_at_Γ_eV": {"r²SCAN+rVV10": 2.04, "rev-vdW-DF2": 1.89, "PBE0-D3(BJ)": 3.52, "r²SCAN": 2.05}}, "definitions": "A cell's energy of solution is that of moving one molecule or atom from the vacuum to the lowest site found in that cell, and is negative where it binds. The gas has to stay whole, with no new covalent bond, though it may bind to a metal's ion, and H₂O, NH₃, HF and H₂ to any cation. The potential relaxed it from dozens of starts in each cell, and r²SCAN+rVV10 from the lowest few of those. A real film also has rare sites that cells so small lack, which could hold the first of a gas more tightly. The gas's vibrations are harmonic, with the film held. One whose force constant is negative or under 0.05 eV/Å² is listed as soft, and is raised to that wherever it's used. The film's strain energy is that of its atoms as they stand, with the gas taken away, minus the relaxed film's. Two of the film's atoms count as bonded up to 0.33 Å beyond their covalent radii's sum, but not a metal to a metal, Si or Ge, nor two cations that only share an edge. A bond is listed as broken or made only if their distance also changes by more than 0.5 Å.", "cells_with_a_value": 5, "median_energy_of_solution_eV": {"r²SCAN+rVV10": -0.14, "rev-vdW-DF2": -0.12, "PBE0-D3(BJ)": -0.09, "r²SCAN": -0.05}, "methods_with_dispersion_agree": {"on_the_sign": true, "spread_eV": 0.05, "as_a_percent_of_r²SCAN+rVV10's": 36}, "r²SCAN+rVV10's_median_with_the_gas's_zero-point_energy_eV": -0.13, "by_cell": {"cell 1": {"energy_above_the_free_gas_eV": {"r²SCAN+rVV10": -0.14, "rev-vdW-DF2": -0.06, "PBE0-D3(BJ)": -0.04, "r²SCAN": -0.03}, "r²SCAN+rVV10": {"zero-point_energy_above_the_free_gas's_eV": 0.01, "gas's_wavenumbers_per_cm": [30, 80, 110], "nearest_contacts_Å": "Ne···H 2.48, Ne···H 2.48, Ne···H 2.49, Ne···H 2.70, Ne···H 2.81, Ne···H 2.92", "gas's_Bader_charge": -0.03, "from_its_centre_to_the_untouched_film's_nearest_atom_Å": 2.42, "film's_largest_move_Å": "H 0.06", "film's_strain_energy_eV": 0.0, "film's_bonds_changed": "none", "film's_atoms_within_4_Å_of_that_centre": "H -1.64 1.29 -1.33; H 1.83 -1.23 1.15; H 0.42 -0.32 -2.43; H -0.26 -2.58 0.75; H -2.15 -1.22 -1.35; H -0.90 -1.52 2.32; H 1.98 0.40 -2.12; H -0.20 1.42 -2.59; H -1.14 -0.84 -2.70; H -1.88 2.33 0.58; C 0.37 0.41 3.06; C 1.45 -0.30 -2.78; H 0.08 2.34 2.12; C 2.33 -0.85 2.03; C -0.26 1.57 2.81; C -2.71 1.12 -1.47; C 1.72 -0.04 2.90; H 2.02 2.41 1.24; C -2.17 -1.07 -2.43; H 2.62 -2.29 -0.23; C -0.11 -3.59 0.33; C -2.88 1.09 1.90; C -3.09 -0.23 1.91; C -2.94 2.10 0.79; C 2.06 -1.65 -2.69; C 0.11 -3.19 -2.06; C -0.68 -3.63 -1.06; H 3.14 2.22 -0.11; C -1.29 -1.45 3.35; C -3.51 1.58 -0.50; C 1.59 -2.97 -1.98"}}, "cell 2": {"energy_above_the_free_gas_eV": {"r²SCAN+rVV10": -0.16, "rev-vdW-DF2": -0.12, "PBE0-D3(BJ)": -0.09, "r²SCAN": -0.06}, "r²SCAN+rVV10": {"zero-point_energy_above_the_free_gas's_eV": 0.01, "gas's_wavenumbers_per_cm": ["soft", 40, 70], "nearest_contacts_Å": "Ne···H 2.61, Ne···H 2.69, Ne···H 2.81, Ne···H 2.88, Ne···H 2.90, Ne···H 2.92", "gas's_Bader_charge": -0.02, "from_its_centre_to_the_untouched_film's_nearest_atom_Å": 2.61, "film's_largest_move_Å": "H 0.01", "film's_strain_energy_eV": 0.0, "film's_bonds_changed": "none", "film's_atoms_within_4_Å_of_that_centre": "H 0.40 -2.52 0.56; H 0.22 2.07 -1.70; H 2.01 -1.71 0.96; H -2.81 0.47 -0.39; H -1.08 2.67 0.32; H 2.70 1.02 -0.48; H 1.66 -0.85 -2.58; H -2.06 1.41 -2.21; H 1.57 2.94 0.10; H -1.00 -3.08 -0.90; C -2.95 -1.66 0.06; C 0.91 -1.72 2.83; C -3.45 -0.24 0.18; C -2.48 -2.08 1.31; C 2.09 -2.06 1.99; C 0.20 -3.56 0.79; C -3.26 0.05 1.69; C -2.69 -1.14 2.25; C 0.15 3.08 -2.14; H -0.62 0.36 3.71; C -0.26 -2.36 2.95; H 1.61 0.71 -3.38; C 3.56 0.83 -1.12; H 2.52 0.32 2.88; C -1.21 3.68 -0.12; C 2.27 -0.14 -3.14; H 2.89 -2.43 -1.03; H 1.18 -2.56 -2.81"}}, "cell 3": {"energy_above_the_free_gas_eV": {"r²SCAN+rVV10": -0.14, "rev-vdW-DF2": -0.12, "PBE0-D3(BJ)": -0.09, "r²SCAN": -0.05}, "r²SCAN+rVV10": {"zero-point_energy_above_the_free_gas's_eV": 0.01, "gas's_wavenumbers_per_cm": ["soft", 30, 50], "nearest_contacts_Å": "Ne···H 2.72, Ne···H 2.81, Ne···H 2.86, Ne···H 2.94, Ne···H 2.94, Ne···H 3.01", "gas's_Bader_charge": -0.02, "from_its_centre_to_the_untouched_film's_nearest_atom_Å": 2.71, "film's_largest_move_Å": "H 0.01", "film's_strain_energy_eV": 0.0, "film's_bonds_changed": "none", "film's_atoms_within_4_Å_of_that_centre": "H 1.13 2.30 0.90; H -1.46 -1.34 1.99; H -1.52 1.32 -2.03; H -1.82 2.29 -0.22; H -0.96 -2.62 0.93; H 1.51 -2.54 -0.58; H 0.08 0.37 -3.06; H -0.51 -0.44 3.11; H 2.90 -1.00 0.99; C -1.53 -2.41 1.84; H -2.28 0.63 2.46; H -2.73 1.89 1.25; H -2.66 -2.20 -1.37; C 1.85 2.98 1.36; H -0.50 1.91 3.29; C 1.84 -3.38 0.07; C 2.04 -2.93 1.47; C -2.44 1.59 -2.55; C 0.29 1.24 -3.68; C 2.99 -1.84 1.68; H 3.19 2.19 -0.83; C -2.23 3.23 -0.61; H 3.04 0.40 2.55; H 0.75 -1.52 -3.61"}}, "cell 4": {"energy_above_the_free_gas_eV": {"r²SCAN+rVV10": -0.08, "rev-vdW-DF2": 0.03, "PBE0-D3(BJ)": 0.04, "r²SCAN": 0.03}, "r²SCAN+rVV10": {"zero-point_energy_above_the_free_gas's_eV": 0.02, "gas's_wavenumbers_per_cm": [60, 90, 160], "nearest_contacts_Å": "Ne···H 2.43, Ne···H 2.47, Ne···H 2.49, Ne···H 2.49, Ne···H 2.50, Ne···H 2.50", "gas's_Bader_charge": -0.03, "from_its_centre_to_the_untouched_film's_nearest_atom_Å": 2.38, "film's_largest_move_Å": "H 0.07", "film's_strain_energy_eV": 0.01, "film's_bonds_changed": "none", "film's_atoms_within_4_Å_of_that_centre": "H 2.20 -0.99 0.23; H 1.04 -1.91 1.16; H -1.08 2.24 -0.10; H 0.94 2.16 0.81; H -1.44 -1.59 -1.28; H -2.02 0.45 -1.40; H -0.36 1.47 2.00; H -2.52 -0.50 -0.04; H 1.70 0.11 -2.07; H 1.04 -2.15 -1.44; C 1.92 -2.02 0.52; C -2.88 0.26 -0.74; C -1.99 2.22 0.49; H 0.73 1.48 -2.56; H 0.26 0.00 3.08; C 1.57 -2.81 -0.74; C 1.74 1.06 -2.62; C -3.03 1.44 0.18; C -1.55 -1.05 2.87; H -1.25 -2.03 2.51; C -0.85 2.15 2.71; C 1.42 3.13 1.01; C -2.09 -2.33 -1.76; H 3.07 1.96 0.45; C -2.70 -0.45 2.56; C -0.64 -0.18 3.69; H 0.06 3.84 -0.52; H -1.77 -3.47 0.03; H 1.20 -1.11 -3.57; C -2.05 2.77 1.90; H 1.13 -2.09 3.15; C 2.79 1.94 -2.01"}}, "cell 5": {"energy_above_the_free_gas_eV": {"r²SCAN+rVV10": -0.16, "rev-vdW-DF2": -0.12, "PBE0-D3(BJ)": -0.09, "r²SCAN": -0.06}, "r²SCAN+rVV10": {"zero-point_energy_above_the_free_gas's_eV": 0.01, "gas's_wavenumbers_per_cm": ["soft", 30, 50], "nearest_contacts_Å": "Ne···H 2.70, Ne···H 2.71, Ne···H 2.79, Ne···H 2.84, Ne···H 2.90, Ne···H 3.32", "gas's_Bader_charge": -0.02, "from_its_centre_to_the_untouched_film's_nearest_atom_Å": 2.69, "film's_largest_move_Å": "H 0.01", "film's_strain_energy_eV": 0.0, "film's_bonds_changed": "none", "film's_atoms_within_4_Å_of_that_centre": "H -0.92 -1.89 1.69; H 2.27 0.91 -1.16; H -1.02 0.21 -2.59; H 0.04 -2.84 -0.12; H 0.51 1.45 -2.46; H -1.03 0.10 3.15; H 1.47 2.76 1.35; C 2.15 -2.68 0.24; C 0.84 -3.38 0.41; H -1.96 -2.50 -1.50; H -2.20 2.36 -1.49; H 2.53 -2.39 -0.72; C -0.56 -2.58 2.47; H -2.32 -2.72 0.52; C 2.62 1.52 -2.00; C 1.37 2.08 -2.72; C 2.10 -0.28 3.02; H 0.70 1.28 3.40; C 2.03 -1.44 -2.86; C 1.40 -1.45 3.23; C -1.68 -0.06 -3.43; H 1.87 -2.39 -2.34; C 2.74 -2.38 1.40; C 0.64 -3.38 1.94; C 0.87 -1.14 -3.71"}}}, "run_times": ["r²SCAN+rVV10 relaxation and vibrations of the free gas, in VASP (1 atoms): 50 s on 16 vCPUs (AMD EPYC).", "single points in r²SCAN+rVV10, then rev-vdW-DF2, then r²SCAN, then PBE0-D3(BJ), in VASP, 16 runs (1 to 151 atoms): 209 to 1,602 s each on 16 vCPUs (AMD EPYC, Intel Xeon).", "r²SCAN+rVV10 relaxation of the film alone, in VASP, 5 runs (150 atoms): 154 to 222 s each on 16 vCPUs (AMD EPYC).", "the search for sites and paths with the learned potential PET-MAD-S 1.6, 5 runs (151 atoms): 1,611 to 3,507 s each on 16 vCPUs (AMD EPYC).", "r²SCAN+rVV10 relaxation of the gas at a site, in VASP, 20 runs (151 atoms): 106 to 515 s each on 16 vCPUs (AMD EPYC, Intel Xeon).", "r²SCAN+rVV10 search for the saddle at a top, in VASP, 11 runs (151 atoms): 275 to 1,772 s each on 16 vCPUs (AMD EPYC, Intel Xeon).", "r²SCAN+rVV10 relaxations from both sides of the highest top, in VASP, 5 runs (151 atoms): 822 to 1,564 s each on 16 vCPUs (AMD EPYC, Intel Xeon).", "single points in r²SCAN+rVV10, in VASP, 10 runs (150 atoms): 166 to 350 s each on 16 vCPUs (AMD EPYC, Intel Xeon).", "r²SCAN+rVV10 vibrations of the gas in the held film, in VASP, 10 runs (151 atoms): 268 to 468 s each on 16 vCPUs (AMD EPYC, Intel Xeon)."]}